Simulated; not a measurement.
{"material": "amorphous Er₀.₅Mg₀.₅O₀.₉₁N₀.₂₃ on monolayer WSe₂", "family": "amorphous insulators on monolayer channels", "design": {"channel": "WSe2", "host": "Er", "guest": "Mg", "share": 0.5, "nitrogen": 0.2}, "what": "one periodic stack of amorphous Er₀.₅Mg₀.₅O₀.₉₁N₀.₂₃ and monolayer WSe₂, with two interfaces", "formula": "Er31Mg31W12H8N15O59Se24", "method": "A stack is periodic, with one perfect trigonal prismatic sheet of 12 formula units between the two faces of a film of the insulator. The film was melted and quenched alone by the learned potential PET-MAD, with every mass set to 25 u, and four hydrogens on each face, which extra anions balance (two H₂O in an oxide). Restraints kept it within 21 Å, the anions apart, and each hydrogen on an anion near its face. That potential, with D3's dispersion, laid the sheet on the film and set the stack's height. Then r²SCAN+rVV10 relaxed its atoms for up to about eight steps at Γ, and r²SCAN at one other k-point lined up the sheet and the film's middle by the potentials at their atoms. The insulator's edges are medians over 6 cells of the glass alone, which PET-MAD quenched and r²SCAN relaxed. They are from PBE0 with 1/ε∞ of exact exchange, in one snapshot of PET-MAD's zero-point and 300 K vibrations. The sheet is cut from the 2H crystal, as r²SCAN+rVV10 relaxes that. Its edges are the free sheet's in HSE06, each moved as spin–orbit coupling moves r²SCAN's. The code is our DFT code, but for the crystal, the spin–orbit shifts and the glass's ε∞, which are VASP's.", "check_against_measurements": {"summary": "This method failed its check, against 20 barriers for holes by photoemission on MoS₂ and WS₂ of one or more layers. A change of insulator was 1.31 eV off (root mean square), where 0.5 was allowed and predicting no change gives 1.28. The values were 1.0 eV off, and the worst, one each of TiO₂ and ZnO, 2.5 eV. Three changes of channel on silica were 0.95 eV off, against 0.57. Six conduction edges by internal photoemission were from 0.4 eV too low to 1.4 eV too high. These figures are from before hydrogen was tethered to the anions in the melt. The channel's gap, which the barrier for electrons subtracts, is unchecked, as are the density, the permittivity and the bonds.", "properties": {}}, "known_limit": "Where our DFT code holds a lanthanide's 4f shell in the core, it uses pslibrary's PAW files with an added f projector. That projector was set by agreement with VASP, so a repeat in VASP isn't wholly independent.", "caveats": ["The barriers rest on the dipoles of the film's faces, which the potential and the assumed amount of hydrogen set, and the standard errors leave that out. The potential feels no long-range field, and nothing keeps a film unpolarised. So a stack's barriers are for the film's middle, between faces whose own can differ by 2 eV. An insulator that is grown on a sheet may meet it quite differently, and its screening of the sheet's gap isn't included.", "A stack has a gap if r²SCAN gives it over 0.3 eV at its one k-point. The others are averaged in, and the mean is unsound if they are the majority.", "The learned potential treated Er as Y. DFT has Er with its 4f shell in the core, so the edges leave out any 4f levels.", "By our own rule, a cell is partly crystallised if its cations' strongest Bragg peak is over half a perfect crystal's. Glassy ones have 0.15 to 0.4 of it, and some lie between.", "The hybrid's gaps of these glasses can miss those of real films by about 2 eV either way. Silica's is 9.9 eV against a measured 8.9 (Afanas'ev and Stesmans, 2000).", "The quick quench leaves defects in some films, such as molecules of water, or silicon with under four anions."], "this_stack": {"electron_barrier_ev": 2.074, "hole_barrier_ev": 0.03, "r2scan_gap_at_one_k_point_ev": 0.649}, "mean_of_all_stacks": {"electron_barrier_ev": 2.204, "hole_barrier_ev": -0.1, "percent_with_a_gap": 87.5}, "partly_crystallised": false, "strongest_bragg_peak_of_the_cations": 0.27, "closest_pair_across_without_hydrogen": {"atoms": "Se–Mg", "angstrom": 3.07}, "hydrogens_on_no_anion": 0, "oxygens_with_two_or_more_hydrogens": 0, "quench_ps": 14.7, "structure_from_learned_potential": {"lattice_angstrom": [[11.424, 0.0, 0.0], [-5.712, 9.894, 0.0], [0.0, 0.0, 25.951]], "sites_fractional": [["W", 0.1644, 0.6586, 0.0583], ["Se", 0.8319, 0.3276, 0.9935], ["Se", 0.8307, 0.3257, 0.1229], ["W", 0.3298, 0.9923, 0.0579], ["Se", 0.997, 0.6578, 0.9958], ["Se", 0.9979, 0.6602, 0.1227], ["W", 0.1637, 0.1584, 0.0583], ["Se", 0.8316, 0.8263, 0.9936], ["Se", 0.8295, 0.8265, 0.1209], ["W", 0.3296, 0.493, 0.0577], ["Se", 0.9981, 0.1602, 0.994], ["Se", 0.9959, 0.1592, 0.1209], ["W", 0.4977, 0.8262, 0.0572], ["Se", 0.1638, 0.4925, 0.9932], ["Se", 0.1641, 0.4929, 0.1224], ["W", 0.4988, 0.327, 0.0581], ["Se", 0.1639, 0.993, 0.9939], ["Se", 0.1643, 0.9928, 0.1226], ["W", 0.6634, 0.6587, 0.0573], ["Se", 0.3305, 0.325, 0.9949], ["Se", 0.3306, 0.3267, 0.1217], ["W", 0.8296, 0.993, 0.0573], ["Se", 0.4968, 0.6585, 0.9933], ["Se", 0.4969, 0.6586, 0.1209], ["W", 0.6671, 0.16, 0.0573], ["Se", 0.33, 0.8259, 0.9937], ["Se", 0.331, 0.8262, 0.1213], ["W", 0.8301, 0.4918, 0.0589], ["Se", 0.4981, 0.1595, 0.9938], ["Se", 0.4999, 0.1589, 0.1204], ["W", 0.9982, 0.8271, 0.0583], ["Se", 0.6649, 0.4921, 0.9938], ["Se", 0.6637, 0.4936, 0.1224], ["W", 0.9974, 0.3275, 0.0579], ["Se", 0.6643, 0.9927, 0.9927], ["Se", 0.6639, 0.9926, 0.1216], ["O", 0.6913, 0.4976, 0.8165], ["Er", 0.0382, 0.7416, 0.2951], ["O", 0.3041, 0.4883, 0.3701], ["O", 0.3375, 0.2472, 0.7229], ["Er", 0.9295, 0.7516, 0.5113], ["O", 0.1422, 0.2701, 0.5252], ["Er", 0.9959, 0.9785, 0.8297], ["N", 0.9927, 0.1648, 0.8546], ["Mg", 0.138, 0.6723, 0.5772], ["Er", 0.855, 0.4664, 0.6617], ["O", 0.2589, 0.4445, 0.2417], ["O", 0.8288, 0.104, 0.4315], ["O", 0.9805, 0.5525, 0.529], ["Mg", 0.7502, 0.9035, 0.4563], ["Er", 0.1427, 0.1139, 0.684], ["Er", 0.4991, 0.3159, 0.6625], ["Mg", 0.7276, 0.768, 0.346], ["N", 0.0579, 0.4082, 0.4535], ["Mg", 0.3066, 0.9514, 0.5291], ["Er", 0.9461, 0.2246, 0.7635], ["N", 0.7335, 0.1505, 0.7932], ["Er", 0.1025, 0.505, 0.3684], ["Mg", 0.3016, 0.8269, 0.3606], ["Mg", 0.8118, 0.9459, 0.5718], ["O", 0.5486, 0.1582, 0.7012], ["Mg", 0.0732, 0.3219, 0.2523], ["O", 0.8459, 0.7857, 0.8009], ["O", 0.4108, 0.5893, 0.4944], ["Er", 0.0011, 0.8098, 0.6374], ["O", 0.0338, 0.754, 0.4378], ["Er", 0.4598, 0.8011, 0.5462], ["O", 0.1433, 0.4005, 0.7885], ["O", 0.5788, 0.1369, 0.2665], ["Mg", 0.1247, 0.646, 0.4702], ["Mg", 0.993, 0.1397, 0.4672], ["Mg", 0.8575, 0.6055, 0.4048], ["Er", 0.4694, 0.2237, 0.4433], ["Er", 0.6081, 0.0922, 0.6281], ["O", 0.6501, 0.7215, 0.4154], ["N", 0.497, 0.8105, 0.2304], ["O", 0.2363, 0.6759, 0.8305], ["O", 0.4978, 0.8578, 0.349], ["O", 0.0068, 0.6597, 0.7878], ["O", 0.8224, 0.9593, 0.3168], ["Mg", 0.9201, 0.1761, 0.6374], ["Er", 0.6797, 0.6329, 0.7506], ["O", 0.6246, 0.8122, 0.731], ["O", 0.1648, 0.9503, 0.8072], ["O", 0.5514, 0.4706, 0.5471], ["Mg", 0.8235, 0.9271, 0.7008], ["Er", 0.3003, 0.4254, 0.7289], ["O", 0.2635, 0.7628, 0.5211], ["Mg", 0.7259, 0.609, 0.2674], ["O", 0.6681, 0.3167, 0.6104], ["O", 0.2479, 0.6856, 0.413], ["O", 0.4673, 0.542, 0.7845], ["O", 0.3225, 0.2856, 0.3128], ["Mg", 0.5728, 0.267, 0.2177], ["O", 0.429, 0.8582, 0.6343], ["Mg", 0.6641, 0.0937, 0.5145], ["O", 0.8243, 0.6351, 0.5869], ["Er", 0.634, 0.9862, 0.2864], ["O", 0.6824, 0.4548, 0.7078], ["Er", 0.0247, 0.3833, 0.544], ["Er", 0.3639, 0.6298, 0.284], ["O", 0.8317, 0.6672, 0.3357], ["Mg", 0.9884, 0.9749, 0.2832], ["O", 0.0293, 0.2957, 0.3242], ["O", 0.1274, 0.1753, 0.412], ["O", 0.2135, 0.527, 0.5862], ["O", 0.5775, 0.6302, 0.2999], ["N", 0.189, 0.6721, 0.3063], ["O", 0.0698, 0.6462, 0.6479], ["O", 0.2945, 0.221, 0.6098], ["Er", 0.7259, 0.3311, 0.3195], ["O", 0.7609, 0.0702, 0.683], ["Er", 0.251, 0.3969, 0.4558], ["Er", 0.3543, 0.0612, 0.7585], ["Er", 0.3469, 0.4239, 0.5813], ["Mg", 0.0174, 0.8155, 0.7497], ["N", 0.9196, 0.9468, 0.5018], ["N", 0.671, 0.2479, 0.4721], ["O", 0.9463, 0.36, 0.6223], ["Er", 0.4891, 0.7206, 0.6658], ["Er", 0.6876, 0.3197, 0.7729], ["Er", 0.491, 0.4498, 0.3543], ["O", 0.6284, 0.7807, 0.5906], ["N", 0.1328, 0.9478, 0.3222], ["Mg", 0.1254, 0.4858, 0.659], ["N", 0.4742, 0.5138, 0.6529], ["O", 0.7339, 0.1489, 0.3447], ["Mg", 0.4903, 0.3969, 0.8249], ["Er", 0.726, 0.4274, 0.535], ["Mg", 0.1634, 0.3413, 0.8546], ["O", 0.8886, 0.4584, 0.378], ["Mg", 0.297, 0.2945, 0.2378], ["O", 0.1045, 0.297, 0.6829], ["Mg", 0.8649, 0.6438, 0.8351], ["O", 0.7578, 0.5767, 0.4708], ["O", 0.8503, 0.761, 0.6971], ["N", 0.3696, 0.0182, 0.3939], ["O", 0.4946, 0.0212, 0.5537], ["Mg", 0.6469, 0.6167, 0.6024], ["Er", 0.5868, 0.0463, 0.4072], ["O", 0.918, 0.4037, 0.7328], ["O", 0.4197, 0.9029, 0.7525], ["O", 0.0746, 0.1492, 0.2388], ["O", 0.9819, 0.0473, 0.7485], ["O", 0.386, 0.1965, 0.2275], ["N", 0.5499, 0.2941, 0.3603], ["Mg", 0.6188, 0.0125, 0.7391], ["Er", 0.1538, 0.9761, 0.4129], ["N", 0.2835, 0.6192, 0.7128], ["O", 0.117, 0.8685, 0.5622], ["Mg", 0.1485, 0.7817, 0.8372], ["O", 0.4888, 0.2293, 0.8072], ["Mg", 0.8546, 0.3192, 0.4351], ["Er", 0.3767, 0.1241, 0.3092], ["O", 0.4473, 0.4029, 0.4369], ["Mg", 0.2723, 0.8048, 0.6879], ["O", 0.0017, 0.7763, 0.8839], ["Er", 0.1294, 0.0769, 0.5548], ["O", 0.8963, 0.787, 0.2414], ["O", 0.3349, 0.3534, 0.8702], ["N", 0.173, 0.9266, 0.6948], ["O", 0.2725, 0.0806, 0.4892], ["N", 0.5726, 0.9028, 0.4716], ["Mg", 0.1829, 0.2844, 0.3504], ["Mg", 0.0946, 0.5495, 0.7732], ["O", 0.7054, 0.4361, 0.2512], ["Mg", 0.5772, 0.5623, 0.4776], ["Er", 0.4524, 0.7183, 0.4236], ["O", 0.7891, 0.1116, 0.5705], ["Er", 0.4043, 0.7181, 0.7859], ["Mg", 0.8883, 0.1282, 0.3595], ["N", 0.9714, 0.0092, 0.6241], ["H", 0.8998, 0.7989, 0.2044], ["H", 0.544, 0.7804, 0.2046], ["H", 0.4404, 0.8374, 0.2081], ["H", 0.0559, 0.123, 0.2028], ["H", 0.9986, 0.7668, 0.9207], ["H", 0.7103, 0.1175, 0.8302], ["H", 0.3257, 0.2918, 0.8973], ["H", 0.9199, 0.1542, 0.88]]}, "structure_after_r2scan": {"lattice_angstrom": [[11.424, 0.0, 0.0], [-5.712, 9.894, 0.0], [0.0, 0.0, 25.951]], "sites_fractional": [["W", 0.106, 0.5954, 0.0571], ["Se", 0.7736, 0.2636, 0.9919], ["Se", 0.7722, 0.2614, 0.121], ["W", 0.2741, 0.9298, 0.0569], ["Se", 0.9389, 0.5937, 0.9931], ["Se", 0.9399, 0.5956, 0.1219], ["W", 0.1044, 0.0964, 0.0566], ["Se", 0.7733, 0.7615, 0.992], ["Se", 0.7718, 0.7623, 0.1205], ["W", 0.2728, 0.4291, 0.0563], ["Se", 0.9404, 0.0965, 0.9908], ["Se", 0.9379, 0.0952, 0.121], ["W", 0.4393, 0.7619, 0.0562], ["Se", 0.1061, 0.4288, 0.9918], ["Se", 0.1056, 0.4274, 0.1211], ["W", 0.439, 0.2614, 0.0566], ["Se", 0.1069, 0.9303, 0.9931], ["Se", 0.1065, 0.9298, 0.1211], ["W", 0.605, 0.5946, 0.0564], ["Se", 0.2715, 0.2615, 0.992], ["Se", 0.2727, 0.263, 0.1209], ["W", 0.7744, 0.9303, 0.0559], ["Se", 0.4396, 0.5953, 0.9917], ["Se", 0.439, 0.5955, 0.1208], ["W", 0.6064, 0.096, 0.0557], ["Se", 0.272, 0.7622, 0.9922], ["Se", 0.2735, 0.7624, 0.1211], ["W", 0.7731, 0.4292, 0.0572], ["Se", 0.439, 0.0956, 0.9917], ["Se", 0.4416, 0.0962, 0.1209], ["W", 0.9395, 0.7615, 0.057], ["Se", 0.6062, 0.4283, 0.9922], ["Se", 0.6052, 0.428, 0.1211], ["W", 0.9395, 0.2611, 0.0562], ["Se", 0.6065, 0.9288, 0.9914], ["Se", 0.6074, 0.9305, 0.1195], ["O", 0.7101, 0.5189, 0.8105], ["Er", 0.0458, 0.7554, 0.3043], ["O", 0.3093, 0.4962, 0.3718], ["O", 0.3542, 0.2674, 0.722], ["Er", 0.9405, 0.7706, 0.5129], ["O", 0.1701, 0.2996, 0.5309], ["Er", 0.0213, 0.0097, 0.8202], ["N", 0.0305, 0.171, 0.8709], ["Mg", 0.1555, 0.7078, 0.5764], ["Er", 0.8716, 0.4905, 0.6547], ["O", 0.2669, 0.4569, 0.2449], ["O", 0.828, 0.1043, 0.43], ["O", 0.0133, 0.5885, 0.5239], ["Mg", 0.7583, 0.9147, 0.4589], ["Er", 0.1642, 0.1387, 0.6805], ["Er", 0.5135, 0.3355, 0.6611], ["Mg", 0.7293, 0.7765, 0.3485], ["N", 0.0599, 0.386, 0.4522], ["Mg", 0.3275, 0.9837, 0.5317], ["Er", 0.9599, 0.2539, 0.7473], ["N", 0.7668, 0.1864, 0.7907], ["Er", 0.1104, 0.5116, 0.3748], ["Mg", 0.314, 0.838, 0.3637], ["Mg", 0.8224, 0.9577, 0.5727], ["O", 0.5646, 0.1811, 0.7022], ["Mg", 0.0808, 0.339, 0.2562], ["O", 0.8743, 0.8075, 0.8008], ["O", 0.4152, 0.5905, 0.496], ["Er", 0.0206, 0.8341, 0.6377], ["O", 0.045, 0.7816, 0.438], ["Er", 0.4745, 0.826, 0.5519], ["O", 0.1514, 0.4041, 0.7843], ["O", 0.5808, 0.1416, 0.2689], ["Mg", 0.151, 0.7048, 0.4705], ["Mg", 0.9983, 0.1637, 0.4659], ["Mg", 0.8664, 0.6175, 0.4082], ["Er", 0.4835, 0.2368, 0.4415], ["Er", 0.6261, 0.1143, 0.6295], ["O", 0.6529, 0.7311, 0.4184], ["N", 0.5012, 0.8115, 0.2355], ["O", 0.2598, 0.6855, 0.8283], ["O", 0.5072, 0.8657, 0.3543], ["O", 0.0305, 0.6747, 0.7842], ["O", 0.8224, 0.9669, 0.3158], ["Mg", 0.9378, 0.1993, 0.6298], ["Er", 0.7022, 0.6547, 0.7483], ["O", 0.6455, 0.8331, 0.7279], ["O", 0.1832, 0.9655, 0.8085], ["O", 0.5654, 0.4825, 0.5487], ["Mg", 0.8461, 0.9516, 0.6974], ["Er", 0.3184, 0.4452, 0.7261], ["O", 0.2883, 0.797, 0.5224], ["Mg", 0.7384, 0.6156, 0.2715], ["O", 0.6813, 0.3332, 0.61], ["O", 0.2559, 0.694, 0.4164], ["O", 0.4861, 0.5647, 0.7802], ["O", 0.3257, 0.291, 0.316], ["Mg", 0.5839, 0.2783, 0.2222], ["O", 0.4575, 0.8839, 0.6376], ["Mg", 0.6727, 0.1089, 0.5172], ["O", 0.8414, 0.647, 0.5877], ["Er", 0.6326, 0.9904, 0.2912], ["O", 0.7026, 0.4769, 0.7041], ["Er", 0.069, 0.433, 0.5404], ["Er", 0.3654, 0.6356, 0.2902], ["O", 0.841, 0.6812, 0.3396], ["Mg", 0.9948, 0.9851, 0.2849], ["O", 0.0335, 0.3057, 0.3271], ["O", 0.144, 0.1863, 0.4155], ["O", 0.2471, 0.5657, 0.5876], ["O", 0.5846, 0.6343, 0.3022], ["N", 0.1948, 0.6792, 0.3107], ["O", 0.0843, 0.6704, 0.6459], ["O", 0.3088, 0.2382, 0.61], ["Er", 0.7352, 0.3404, 0.3229], ["O", 0.7921, 0.1073, 0.6849], ["Er", 0.2651, 0.3973, 0.4571], ["Er", 0.3703, 0.0813, 0.7577], ["Er", 0.3637, 0.4441, 0.581], ["Mg", 0.0396, 0.8302, 0.7487], ["N", 0.9321, 0.9656, 0.5032], ["N", 0.6787, 0.2597, 0.4725], ["O", 0.9629, 0.384, 0.6117], ["Er", 0.5058, 0.7348, 0.6654], ["Er", 0.6969, 0.3386, 0.7672], ["Er", 0.493, 0.4574, 0.3554], ["O", 0.64, 0.7906, 0.5913], ["N", 0.1425, 0.9649, 0.3253], ["Mg", 0.1381, 0.5098, 0.6579], ["N", 0.488, 0.5284, 0.6539], ["O", 0.7339, 0.1567, 0.3465], ["Mg", 0.5083, 0.4189, 0.8206], ["Er", 0.7337, 0.4411, 0.5353], ["Mg", 0.1807, 0.3545, 0.8512], ["O", 0.8986, 0.4706, 0.3811], ["Mg", 0.2997, 0.3028, 0.2419], ["O", 0.1244, 0.32, 0.6772], ["Mg", 0.8876, 0.6571, 0.832], ["O", 0.7718, 0.5942, 0.4741], ["O", 0.8711, 0.783, 0.6966], ["N", 0.3822, 0.032, 0.3951], ["O", 0.5085, 0.0429, 0.5582], ["Mg", 0.6626, 0.6298, 0.6037], ["Er", 0.5958, 0.0528, 0.4109], ["O", 0.956, 0.4349, 0.7192], ["O", 0.4402, 0.9266, 0.7551], ["O", 0.0774, 0.1635, 0.2399], ["O", 0.0047, 0.0787, 0.745], ["O", 0.3987, 0.2163, 0.2283], ["N", 0.5587, 0.3092, 0.3591], ["Mg", 0.6413, 0.0357, 0.7401], ["Er", 0.1695, 0.9993, 0.4143], ["N", 0.3025, 0.6405, 0.7126], ["O", 0.1293, 0.8886, 0.5617], ["Mg", 0.1704, 0.7908, 0.8357], ["O", 0.5083, 0.2502, 0.8046], ["Mg", 0.8615, 0.3262, 0.4366], ["Er", 0.3875, 0.1369, 0.3115], ["O", 0.4612, 0.4139, 0.4371], ["Mg", 0.2962, 0.8289, 0.6885], ["O", 0.0221, 0.7368, 0.8866], ["Er", 0.1425, 0.0989, 0.5539], ["O", 0.9139, 0.7926, 0.2446], ["O", 0.3561, 0.3733, 0.8675], ["N", 0.1928, 0.9505, 0.6942], ["O", 0.2892, 0.1047, 0.4896], ["N", 0.5798, 0.9142, 0.4758], ["Mg", 0.1861, 0.2923, 0.3533], ["Mg", 0.1211, 0.5678, 0.7692], ["O", 0.7251, 0.4454, 0.2532], ["Mg", 0.5876, 0.5747, 0.4786], ["Er", 0.4588, 0.7283, 0.4309], ["O", 0.7838, 0.1097, 0.5748], ["Er", 0.4264, 0.7379, 0.7831], ["Mg", 0.8883, 0.1359, 0.3586], ["N", 0.9876, 0.0272, 0.6234], ["H", 0.9289, 0.8012, 0.2078], ["H", 0.5495, 0.7746, 0.2135], ["H", 0.4468, 0.8334, 0.2101], ["H", 0.0548, 0.1341, 0.2044], ["H", 0.022, 0.7791, 0.9185], ["H", 0.7301, 0.1612, 0.8275], ["H", 0.3396, 0.2973, 0.8887], ["H", 0.9423, 0.1709, 0.8777]]}, "definitions": "The barrier for holes is the channel's valence edge less the insulator's, and that for electrons is the insulator's conduction edge less the channel's. By our own rule, the glass's valence edge passes over one filled level for every 20 anions, which in oxides usually puts it 0.2 to 0.7 eV under the highest, and with nitrogen can put it further. Its conduction edge passes over up to as many empty levels that are spread over fewer than ten atoms.", "run_times": ["r²SCAN and HSE06 on the channel in our DFT code, 2 runs (3 to 12 atoms): 24 to 45 s each on 16 vCPUs (AMD EPYC, Intel Xeon).", "melt, quench and vibrations of the glass with PET-MAD, 6 runs (111 atoms): 1,550 to 1,617 s each on 4 vCPUs (AMD EPYC).", "r²SCAN relaxation of the glass in our DFT code, 6 runs (111 atoms): 179 to 303 s each on 16 vCPUs (AMD EPYC, Intel Xeon).", "levels of the glass in our DFT code, once with HSE06 and twice with dielectric-dependent PBE0, 6 runs (111 atoms): 250 to 359 s each on 16 vCPUs (AMD EPYC).", "melt and quench of the film with PET-MAD, 16 runs (144 atoms): 1,059 to 2,500 s each on 4 vCPUs (AMD EPYC, Intel Xeon).", "relaxation of the sheet on the film with PET-MAD and D3, 16 runs (180 atoms): 201 to 595 s each on 4 vCPUs (AMD EPYC, Intel Xeon).", "r²SCAN+rVV10 relaxation of the stack in our DFT code, 16 runs (180 atoms): 109 to 325 s each on 16 vCPUs (AMD EPYC, Intel Xeon)."]}